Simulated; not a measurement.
{"material": "amorphous B₁O₀.₃₃N₀.₇₈ on GaN", "family": "amorphous insulators on GaN and silicon carbide", "design": {"channel": "GaN", "host": "B", "guest": null, "share": 0.1, "nitrogen": 0.7}, "what": "one cell of amorphous B₁O₀.₃₃N₀.₇₈", "formula": "B71N55O24", "method": "Quenched from the melt with the learned potential PET-MAD, which also gave the vibrations, and relaxed with its cell in r²SCAN (our DFT code). The gap with vibrations is from one snapshot, so its difference from the gap at rest is noisy. A gap is at Γ. It passes over one filled level for every 20 anions, and up to as many empty ones that are spread over fewer than ten atoms. The optical permittivity is from r²SCAN in VASP.", "check_against_measurements": {"summary": "Barriers for holes were compared with 18 photoemission values from three groups, mostly of simple oxides on GaN. A change of insulator within one group's values was 0.63 eV off, against 1.03 eV for predicting no change, but among the metal oxides alone it was hardly better than predicting no change. Barriers for electrons failed the same check (1.6 eV off, no better than no change), and oxynitrides, the interface's own dipole and the other properties are unchecked.", "properties": {"barrier for holes": {"bar": "missed, with an error in a change of 0.63 eV, where 0.5 was allowed and predicting no change gives 1.03", "least_change_taken_as_resolved": "0.65 eV"}}, "failed": {"barrier for electrons": "an error in a change of 1.63 eV, against a bar of 0.50 and 1.60 for predicting no change"}}, "known_limit": "Against 12 measured cases on GaN and SiC, ten of this method's conduction edges were within about 0.8 eV, as often high as low. MgO's was about 3 eV too low, and that of an oxide of Al and Ti 1.5 eV too high. So a change in the barrier for electrons between insulators was no better than predicting none.", "caveats": ["By our own rule, a cell is partly crystallised if its cations' strongest Bragg peak is over half a perfect crystal's. Glassy ones have 0.15 to 0.4 of it, and some lie between.", "The hybrid's gaps of these glasses can miss those of real films by about 2 eV either way. Silica's is 9.9 eV against a measured 8.9 (Afanas'ev and Stesmans, 2000), and MgO's barriers on GaN are 2.3 eV for holes and 0.1 for electrons, against a measured 1.2 and 2.8 (Supardan and colleagues, 2019)."], "quench_ps": 14.4, "partly_crystallised": false, "density_g_cm3": 1.919, "optical_permittivity_zz": 3.065, "gap_ev": {"r2scan": 3.58, "hse06": 4.435, "dielectric_dependent_pbe0": 5.89, "dielectric_dependent_pbe0_with_vibrations": 5.41}, "cations": {"B": {"anions_around": 2.986, "median_bond_angstrom": 1.439}}, "largest_force_left_ev_angstrom": 0.039, "structure_from_learned_potential": {"lattice_angstrom": [[11.75, 0.0, 0.0], [0.0, 11.75, 0.0], [0.0, 0.0, 11.75]], "sites_fractional": [["N", 0.2389, 0.172, 0.774], ["N", 0.9916, 0.968, 0.4687], ["N", 0.3684, 0.4434, 0.5949], ["N", 0.8737, 0.343, 0.6227], ["B", 0.9899, 0.523, 0.0847], ["B", 0.2697, 0.9627, 0.0761], ["N", 0.9975, 0.7852, 0.0171], ["B", 0.596, 0.7429, 0.0488], ["O", 0.123, 0.3741, 0.2339], ["B", 0.7625, 0.6009, 0.6134], ["N", 0.6021, 0.0953, 0.2451], ["N", 0.9803, 0.4739, 0.7739], ["B", 0.7357, 0.4039, 0.3672], ["N", 0.6863, 0.8091, 0.2629], ["N", 0.1658, 0.3539, 0.4335], ["O", 0.8389, 0.3738, 0.3275], ["N", 0.9288, 0.6099, 0.9986], ["N", 0.344, 0.8096, 0.6544], ["B", 0.8891, 0.4018, 0.2269], ["B", 0.8027, 0.2889, 0.5462], ["N", 0.5472, 0.3275, 0.5835], ["O", 0.7321, 0.7058, 0.5672], ["B", 0.3922, 0.928, 0.6897], ["B", 0.9476, 0.5965, 0.7491], ["N", 0.5988, 0.0789, 0.8167], ["N", 0.8599, 0.7165, 0.176], ["B", 0.6098, 0.2668, 0.504], ["N", 0.9201, 0.0475, 0.6577], ["N", 0.429, 0.5754, 0.0502], ["N", 0.5956, 0.0767, 0.0321], ["N", 0.6669, 0.5176, 0.6201], ["N", 0.4229, 0.1563, 0.1315], ["N", 0.7602, 0.479, 0.932], ["O", 0.2946, 0.2122, 0.5094], ["B", 0.5366, 0.0919, 0.9198], ["N", 0.7814, 0.0365, 0.3627], ["O", 0.0266, 0.1032, 0.8295], ["B", 0.1717, 0.8659, 0.2212], ["B", 0.6618, 0.5103, 0.8629], ["B", 0.0289, 0.2016, 0.8909], ["B", 0.6243, 0.7465, 0.5466], ["B", 0.8334, 0.1976, 0.9242], ["N", 0.0261, 0.7524, 0.4638], ["N", 0.4163, 0.1208, 0.9148], ["O", 0.7037, 0.8009, 0.8486], ["B", 0.7582, 0.7805, 0.1682], ["B", 0.7056, 0.0224, 0.0475], ["O", 0.1103, 0.5562, 0.4504], ["B", 0.8098, 0.0788, 0.6137], ["B", 0.2128, 0.2955, 0.5321], ["B", 0.6004, 0.5977, 0.6831], ["B", 0.1832, 0.3125, 0.3163], ["O", 0.7408, 0.2628, 0.9627], ["B", 0.0232, 0.4041, 0.8671], ["B", 0.3371, 0.1097, 0.8129], ["B", 0.5692, 0.7902, 0.2345], ["B", 0.4002, 0.4832, 0.4814], ["N", 0.268, 0.8827, 0.2966], ["B", 0.284, 0.8866, 0.4195], ["O", 0.2457, 0.4981, 0.7635], ["N", 0.2861, 0.488, 0.175], ["B", 0.4485, 0.6371, 0.9481], ["B", 0.9169, 0.7108, 0.0696], ["O", 0.1041, 0.535, 0.1079], ["N", 0.6076, 0.8253, 0.4559], ["N", 0.2629, 0.2244, 0.2954], ["B", 0.2144, 0.074, 0.6945], ["N", 0.6298, 0.6091, 0.7991], ["B", 0.3271, 0.5116, 0.0618], ["B", 0.2377, 0.7918, 0.584], ["N", 0.7049, 0.3556, 0.4778], ["O", 0.8683, 0.5935, 0.6581], ["N", 0.989, 0.6922, 0.8039], ["B", 0.7296, 0.8553, 0.9502], ["N", 0.4712, 0.5384, 0.2571], ["O", 0.764, 0.0171, 0.1488], ["B", 0.7165, 0.0869, 0.782], ["B", 0.353, 0.5102, 0.2773], ["B", 0.7053, 0.3658, 0.9328], ["B", 0.6236, 0.7171, 0.8586], ["B", 0.4459, 0.3587, 0.6445], ["B", 0.9395, 0.3123, 0.0469], ["B", 0.7181, 0.047, 0.2532], ["O", 0.2602, 0.0695, 0.0334], ["N", 0.3119, 0.5053, 0.3945], ["N", 0.3238, 0.0129, 0.7335], ["B", 0.8843, 0.6193, 0.2503], ["B", 0.3646, 0.1247, 0.0253], ["B", 0.8763, 0.9515, 0.415], ["B", 0.2653, 0.4325, 0.6691], ["B", 0.8703, 0.5068, 0.9643], ["N", 0.0882, 0.3018, 0.8477], ["B", 0.0698, 0.8364, 0.0995], ["B", 0.9127, 0.7402, 0.4143], ["N", 0.5215, 0.4879, 0.4551], ["N", 0.965, 0.4207, 0.9876], ["O", 0.0625, 0.8197, 0.223], ["B", 0.3682, 0.1781, 0.2392], ["N", 0.8213, 0.1305, 0.8256], ["N", 0.6169, 0.1593, 0.4427], ["O", 0.2701, 0.4838, 0.9622], ["N", 0.48, 0.8527, 0.2862], ["N", 0.538, 0.7219, 0.9438], ["O", 0.3973, 0.8922, 0.4622], ["O", 0.7572, 0.9662, 0.9559], ["B", 0.4944, 0.8593, 0.4063], ["N", 0.5359, 0.6925, 0.6244], ["B", 0.1737, 0.2729, 0.7571], ["B", 0.541, 0.1106, 0.1378], ["B", 0.5548, 0.5059, 0.341], ["B", 0.7325, 0.1195, 0.4397], ["B", 0.1922, 0.4764, 0.4292], ["O", 0.6662, 0.4771, 0.3082], ["N", 0.8024, 0.1684, 0.5279], ["N", 0.1951, 0.8735, 0.5016], ["B", 0.51, 0.357, 0.8227], ["N", 0.1771, 0.8921, 0.0994], ["B", 0.9918, 0.7028, 0.9174], ["O", 0.386, 0.6119, 0.8525], ["N", 0.9419, 0.2121, 0.9783], ["O", 0.9064, 0.3095, 0.1554], ["B", 0.4857, 0.6032, 0.1551], ["O", 0.8838, 0.6347, 0.3653], ["N", 0.19, 0.338, 0.6489], ["N", 0.4273, 0.1522, 0.3451], ["B", 0.1076, 0.664, 0.4956], ["N", 0.7078, 0.0346, 0.6689], ["O", 0.1906, 0.6857, 0.5785], ["B", 0.9267, 0.0882, 0.7708], ["B", 0.1664, 0.4634, 0.174], ["N", 0.8347, 0.8363, 0.4091], ["O", 0.5103, 0.9376, 0.6768], ["B", 0.3014, 0.5296, 0.8589], ["N", 0.5486, 0.7047, 0.1518], ["B", 0.6106, 0.4357, 0.5386], ["O", 0.3742, 0.9237, 0.1215], ["N", 0.4261, 0.3273, 0.7604], ["B", 0.0213, 0.0323, 0.5818], ["B", 0.3266, 0.1949, 0.3998], ["B", 0.9276, 0.4072, 0.69], ["B", 0.0677, 0.8693, 0.476], ["B", 0.3746, 0.886, 0.2316], ["B", 0.5915, 0.0142, 0.7102], ["N", 0.6006, 0.402, 0.8788], ["N", 0.9152, 0.5135, 0.1912], ["N", 0.7065, 0.7942, 0.0539], ["B", 0.4345, 0.741, 0.645], ["B", 0.5457, 0.1327, 0.3483], ["N", 0.1289, 0.0554, 0.6198], ["B", 0.7123, 0.8263, 0.3787]]}, "structure_after_r2scan": {"lattice_angstrom": [[11.554, 0.581, -0.329], [0.581, 12.237, -0.098], [-0.329, -0.098, 11.8]], "sites_fractional": [["N", 0.241, 0.1733, 0.7599], ["N", 0.9862, 0.9622, 0.4766], ["N", 0.3692, 0.4386, 0.5949], ["N", 0.8866, 0.3292, 0.6272], ["B", 0.9855, 0.524, 0.0833], ["B", 0.2502, 0.9627, 0.0655], ["N", 0.9953, 0.7704, 0.015], ["B", 0.5884, 0.7315, 0.0552], ["O", 0.1298, 0.3873, 0.2298], ["B", 0.7769, 0.5895, 0.5956], ["N", 0.5982, 0.0888, 0.2465], ["N", 0.9774, 0.4679, 0.7764], ["B", 0.7437, 0.4106, 0.3714], ["N", 0.6846, 0.807, 0.2627], ["N", 0.173, 0.3641, 0.4308], ["O", 0.8472, 0.386, 0.3246], ["N", 0.9146, 0.6107, 0.9919], ["N", 0.3603, 0.8201, 0.65], ["B", 0.8888, 0.4131, 0.223], ["B", 0.8126, 0.2803, 0.5493], ["N", 0.5676, 0.3343, 0.5885], ["O", 0.7399, 0.6798, 0.5278], ["B", 0.4018, 0.9318, 0.6896], ["B", 0.9551, 0.5858, 0.7447], ["N", 0.5977, 0.0763, 0.8236], ["N", 0.8648, 0.7192, 0.1731], ["B", 0.6198, 0.2768, 0.4995], ["N", 0.9221, 0.0414, 0.6684], ["N", 0.418, 0.5834, 0.0607], ["N", 0.5928, 0.0708, 0.0369], ["N", 0.6864, 0.5166, 0.6208], ["N", 0.407, 0.1414, 0.132], ["N", 0.7571, 0.476, 0.9292], ["O", 0.291, 0.2068, 0.5086], ["B", 0.5333, 0.0876, 0.9238], ["N", 0.7796, 0.0336, 0.3695], ["O", 0.0359, 0.113, 0.8286], ["B", 0.159, 0.8811, 0.213], ["B", 0.6503, 0.5127, 0.8636], ["B", 0.0361, 0.2095, 0.8867], ["B", 0.6349, 0.74, 0.5288], ["B", 0.836, 0.1996, 0.9279], ["N", 0.0369, 0.7539, 0.4655], ["N", 0.4083, 0.1134, 0.9178], ["O", 0.6717, 0.7948, 0.8532], ["B", 0.7547, 0.7801, 0.1683], ["B", 0.7047, 0.0075, 0.0532], ["O", 0.1214, 0.5596, 0.48], ["B", 0.8082, 0.0786, 0.6224], ["B", 0.2145, 0.2993, 0.5305], ["B", 0.6149, 0.6015, 0.6761], ["B", 0.1832, 0.3197, 0.3152], ["O", 0.7362, 0.267, 0.9584], ["B", 0.0282, 0.4039, 0.8725], ["B", 0.3344, 0.1046, 0.8114], ["B", 0.5669, 0.7859, 0.2363], ["B", 0.3999, 0.483, 0.4864], ["N", 0.2582, 0.8965, 0.2899], ["B", 0.28, 0.8933, 0.4136], ["O", 0.2456, 0.4924, 0.7641], ["N", 0.2895, 0.4895, 0.1762], ["B", 0.4385, 0.6316, 0.9554], ["B", 0.9147, 0.7079, 0.0659], ["O", 0.0994, 0.5433, 0.1094], ["N", 0.6115, 0.8294, 0.4526], ["N", 0.2492, 0.2179, 0.2948], ["B", 0.2143, 0.0744, 0.6894], ["N", 0.619, 0.6086, 0.7948], ["B", 0.325, 0.5167, 0.0658], ["B", 0.2522, 0.7981, 0.5802], ["N", 0.7169, 0.3546, 0.4754], ["O", 0.885, 0.5946, 0.6432], ["N", 0.9974, 0.6733, 0.8047], ["B", 0.7072, 0.8447, 0.9542], ["N", 0.4637, 0.5564, 0.2694], ["O", 0.7657, 0.9997, 0.1572], ["B", 0.7166, 0.0852, 0.7925], ["B", 0.3508, 0.517, 0.2817], ["B", 0.7029, 0.3713, 0.9336], ["B", 0.6034, 0.7098, 0.8605], ["B", 0.4589, 0.3574, 0.6429], ["B", 0.9429, 0.3232, 0.0427], ["B", 0.7169, 0.0382, 0.2573], ["O", 0.2461, 0.0645, 0.0207], ["N", 0.31, 0.5061, 0.3947], ["N", 0.3248, 0.0075, 0.7395], ["B", 0.8917, 0.6244, 0.2479], ["B", 0.3515, 0.1117, 0.0226], ["B", 0.8723, 0.9469, 0.4205], ["B", 0.2662, 0.4299, 0.6684], ["B", 0.8664, 0.5094, 0.9597], ["N", 0.0955, 0.3022, 0.8482], ["B", 0.0613, 0.8364, 0.0914], ["B", 0.9216, 0.7419, 0.414], ["N", 0.522, 0.49, 0.4639], ["N", 0.9716, 0.4256, 0.9898], ["O", 0.0582, 0.8287, 0.2144], ["B", 0.3547, 0.1651, 0.2395], ["N", 0.8243, 0.1193, 0.8412], ["N", 0.6191, 0.1781, 0.4307], ["O", 0.2713, 0.4851, 0.9638], ["N", 0.4739, 0.8529, 0.2823], ["N", 0.5284, 0.7046, 0.9512], ["O", 0.3954, 0.8997, 0.4573], ["O", 0.7495, 0.9443, 0.9628], ["B", 0.4933, 0.8652, 0.4019], ["N", 0.5568, 0.6987, 0.6114], ["B", 0.1761, 0.2766, 0.7511], ["B", 0.5328, 0.1015, 0.1391], ["B", 0.552, 0.5173, 0.3542], ["B", 0.7353, 0.1247, 0.4391], ["B", 0.1951, 0.4804, 0.4345], ["O", 0.6662, 0.4909, 0.3227], ["N", 0.8036, 0.1642, 0.5348], ["N", 0.1988, 0.8711, 0.4939], ["B", 0.5093, 0.3611, 0.8246], ["N", 0.154, 0.9059, 0.0902], ["B", 0.9883, 0.6912, 0.9158], ["O", 0.3757, 0.6051, 0.8584], ["N", 0.9475, 0.2288, 0.9703], ["O", 0.9028, 0.3241, 0.1474], ["B", 0.4782, 0.611, 0.1652], ["O", 0.8997, 0.6411, 0.3618], ["N", 0.1931, 0.342, 0.647], ["N", 0.4214, 0.1394, 0.3465], ["B", 0.123, 0.6692, 0.5078], ["N", 0.7053, 0.0469, 0.6739], ["O", 0.2123, 0.6968, 0.585], ["B", 0.932, 0.0839, 0.7804], ["B", 0.1695, 0.4703, 0.1737], ["N", 0.8366, 0.8369, 0.4112], ["O", 0.5188, 0.9441, 0.6749], ["B", 0.2975, 0.5273, 0.8611], ["N", 0.5496, 0.6977, 0.1596], ["B", 0.6228, 0.4369, 0.5435], ["O", 0.3577, 0.9158, 0.1136], ["N", 0.4403, 0.317, 0.7535], ["B", 0.0187, 0.0288, 0.5861], ["B", 0.3192, 0.1867, 0.3997], ["B", 0.9339, 0.3972, 0.6927], ["B", 0.07, 0.8663, 0.4766], ["B", 0.3635, 0.8886, 0.226], ["B", 0.5931, 0.0199, 0.7131], ["N", 0.5889, 0.4163, 0.8869], ["N", 0.9132, 0.5182, 0.1879], ["N", 0.6893, 0.7901, 0.057], ["B", 0.4553, 0.7531, 0.6343], ["B", 0.5433, 0.1345, 0.3468], ["N", 0.128, 0.0539, 0.614], ["B", 0.7139, 0.827, 0.3773]]}, "run_times": ["r²SCAN and HSE06 on the channel's crystal in our DFT code (4 atoms): 11 s on 16 vCPUs (Intel Xeon).", "melt, quench and vibrations of the glass with PET-MAD, 6 runs (150 atoms): 3,141 to 7,347 s each on 4 vCPUs (AMD EPYC).", "r²SCAN relaxation of the glass in our DFT code, 6 runs (150 atoms): 185 to 853 s each on 16 vCPUs (AMD EPYC, Intel Xeon).", "levels of the glass in our DFT code, once with HSE06 and twice with dielectric-dependent PBE0, 6 runs (150 atoms): 237 to 1,122 s each on 16 vCPUs (AMD EPYC, Intel Xeon).", "melt and quench of the insulator on the channel with PET-MAD, 10 runs (333 atoms): 747 to 1,973 s each on 16 vCPUs (AMD EPYC, Intel Xeon).", "r²SCAN relaxation of the stack in our DFT code, 10 runs (423 atoms): 616 to 1,355 s each on 16 vCPUs (Intel Xeon)."]}